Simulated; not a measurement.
{"formula": "BaAu2SnBi", "space_group": "I-4m2", "property": "orbital make-up of the electronic states", "method": {"name": "r²SCAN+rVV10, with Löwdin's projections of the states", "program": "our DFT code", "known_error": "In our tests on 61 crystals, our DFT code and VASP agreed within 0.05 eV on a centre and 1 point on a share nine times in ten, but another choice of orbitals often changes a share by 10 to 60% of itself, and typically moves a centre by 0.1 eV, or by 0.3 for an early metal's d and 0.7 for a metal's p."}, "notes": ["Our DFT code projects the states on free atoms' orbitals, made orthogonal by Löwdin's method, and our own script averages over energy, so counts and shares are approximate.", "A shell's centre is the mean energy of the middle 80% of its filled states, over all its element's atoms, and its marks are the means around their 10% and 90% points. Its count includes its share of the bonds, so a formally empty shell has one too.", "Energies are from the Fermi level, and states are counted down to −12 eV, or −17 for Ba 5p, Sn 5s, Sn 5p, Bi 6s and Bi 6p. A shell may have gaps between its marks, so its centre is a mean and needn't be a level. Weight in a distant band can pull a mark far out, and the centre too.", "Densities of states are of both spins, and are converged to about 5%, except beside narrow peaks and in dips. Those at the Fermi level are averaged over about 0.1 eV, so beside a steep edge they take in its tail.", "The rest of the states lies in shells that aren't named, such as most elements' outer s, or in no orbital, as between the atoms. Most metals' empty p shells aren't projected on, so their neighbours' counts and shares take in part of that weight.", "The empty d shell of Ba is projected on for the shares, and not for the counts.", "The d shell of Ba is wide enough to take in part of the neighbours' states, so its weight at the Fermi level can be too high.", "These states are calculated without spin–orbit coupling, which would split Au 5d, Ba 5p, Bi 6p and Sn 5p."], "structure": {"cell": {"a": 4.757, "c": 12.08}, "sites": [["Ba", "2a", 0, 0, 0], ["Au", "4e", 0, 0, 0.3881], ["Sn", "2c", 0, 0.5, 0.25], ["Bi", "2d", 0, 0.5, 0.75]], "relaxed_in": "r²SCAN+rVV10", "starting_structure": "a calculated one from the Alexandria database"}, "values": {"filled_shells": {"Ba 5p": {"electrons_per_atom": 6.0, "centre_eV": -13.77, "lower_mark_eV": -13.9, "upper_mark_eV": -13.4}, "Au 5d": {"electrons_per_atom": 9.7, "centre_eV": -4.57, "lower_mark_eV": -5.5, "upper_mark_eV": -3.1}, "Sn 5s": {"electrons_per_atom": 1.7, "centre_eV": -6.95, "lower_mark_eV": -9.1, "upper_mark_eV": -1.8}, "Sn 5p": {"electrons_per_atom": 2.9, "centre_eV": -2.9, "lower_mark_eV": -7.5, "upper_mark_eV": -0.5}, "Bi 6s": {"electrons_per_atom": 1.9, "centre_eV": -10.98, "lower_mark_eV": -12.2, "upper_mark_eV": -4.0}, "Bi 6p": {"electrons_per_atom": 3.5, "centre_eV": -3.17, "lower_mark_eV": -6.9, "upper_mark_eV": -0.6}}, "states_at_the_fermi_level_per_eV_per_atom": 0.36, "mean_states_per_eV_per_atom_in_ranges_from_the_fermi_level": {"−1.5 to 0 eV": 0.51, "−0.3 to 0 eV": 0.35, "0 to 0.3 eV": 0.34, "0 to 1.5 eV": 0.32}, "shares_at_the_fermi_level_percent": {"Sn 5p": 30, "Ba 5d": 21, "Bi 6p": 19, "Au 5d": 10, "Sn 5s": 3, "Bi 6s": 1, "the rest": 16}, "states_at_the_fermi_level_per_eV_per_atom_of_its_element": {"Ba 5d": 0.38, "Au 5d": 0.092, "Sn 5s": 0.05, "Sn 5p": 0.54, "Bi 6s": 0.026, "Bi 6p": 0.34}}, "ground_state": {"method": "r²SCAN+rVV10", "program": "our DFT code", "energy_above_hull_meV_per_atom": 68, "magnetic_order": "none"}, "notes_on_the_results": {"notes": ["Within 1.5 eV of the Fermi level the density of states, per eV and atom and averaged over about 0.1 eV, is highest (0.70) at −1.25 eV. It stays above half of that from −2.63 to −0.23 eV, which reaches beyond those 1.5 eV. Within 1.5 eV of the Fermi level it is lowest (0.23) at +1.45 eV.", "The remaining notes are on the crystal's structure and ground state.", "The crystal lies 68 meV per atom above another structure of this formula, one built by analogy with a form of BaPt₂SnBi, in space group P2_1/m."]}, "run_times": {"this_property": ["Our DFT code, r²SCAN+rVV10 single point with density of states, 2 runs (5 atoms, 8×8×8 k-mesh, 15×15×15 k-mesh for the density of states): 14 to 17 s each on 16 vCPUs (AMD EPYC).", "Of these, the runs added for the analysis of the shells (methods run: r²SCAN+rVV10) used 3.7 vCPU-minutes.", "Of these, the runs added for the analysis of the Fermi level (methods run: r²SCAN+rVV10) used 4.5 vCPU-minutes.", "A calculation may also rest on runs that weren't added for it."]}}